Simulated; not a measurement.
{"formula": "Ba4Nb2TeO12", "space_group": "R3m", "property": "point defect", "of": {"defect": "W on Nb's site", "site": ["Nb", "3a", 0, 0, 0.8642]}, "method": {"name": "HSE06 supercell at one k-point, with the atoms held where r²SCAN left them after a search in PBEsol, and corrected for its size", "program": "VASP 6.6.1, with our DFT code for the band gap and the permittivities, and pydefect 0.10.1 for the correction"}, "notes": ["Charges from +1 to −1 were calculated, in a supercell of 57 atoms whose images lie 10.0 Å apart. There, at one mean-value k-point, away from Γ, VASP relaxed twelve defect structures with PBEsol, and then, with r²SCAN, the best at each charge that the defect held. A relaxation stops, often at its first step in the second functional, once it is predicted to gain under 4 meV more in the first or 8 meV in the second, and that gain is counted. One that runs out of steps may have up to 50 meV left. The size correction (after Kumagai and Oba) uses a static permittivity of 17 to 35 by axis. Of two sites it is on the one that is lowest at a charge of +1, by 0.67 eV in PBEsol. Its other charges were started only there, and on another site its levels may differ.", "Where W has a partly filled d or f shell, its levels are less sure, since its structures and spins come from semilocal functionals, and a hybrid too can misplace such a shell.", "Each charge's spin was chosen at a k-point that splits degenerate levels, and in PBEsol unless another came close there, so a higher one may be the true one. Only the nearest neighbours are listed, so longer bonds may be left out.", "In such a compound of Nb, HSE06's gap may be too wide as well as too narrow, and the levels' depths err with it.", "Spin–orbit coupling is left out, though it is strong in the 5d shell of W, so any level or spin that involves that shell is less sure.", "The remaining notes are on the crystal's structure and ground state.", "In a wide-gap oxide of Ti, V, Nb, Ta, Mo or W, the gap in r²SCAN is typically 0 to 15% below the measured edge of absorption, by our tests."], "caution": "Some of these results are doubtful; see the notes after them.", "values": {"host_band_gap_eV": 4.43, "stable_charges": null, "transition_levels": [{"charges": "+1/-1", "above_valence_band_eV": null, "below_conduction_band_eV": null}]}, "structure": {"cell": {"a": 5.793, "c": 28.393}, "sites": [["Ba", "3a", 0, 0, 0], ["Ba", "3a", 0, 0, 0.1478], ["Ba", "3a", 0, 0, 0.4228], ["Ba", "3a", 0, 0, 0.576], ["Nb", "3a", 0, 0, 0.2854], ["Nb", "3a", 0, 0, 0.8642], ["Te", "3a", 0, 0, 0.7063], ["O", "9b", 0.161, 0.839, 0.7402], ["O", "9b", 0.1695, 0.8305, 0.5023], ["O", "9b", 0.1711, 0.8289, 0.9172], ["O", "9b", 0.1721, 0.8279, 0.3299]], "relaxed_in": "r²SCAN", "starting_structure": "a guess, made by putting other elements into another crystal's structure, and relaxing or resizing it with learned potentials"}, "ground_state": {"method": "r²SCAN", "program": "our DFT code", "energy_above_hull_meV_per_atom": 1, "magnetic_order": "none"}, "notes_on_the_results": {"notes": ["VASP then ran HSE06 on three of the defect's structures and on the perfect cell, with the atoms held. Those are the states that were stable in r²SCAN or might become so, with any other spin that lay lowest in PBEsol but that neither of the two could hold, and the hybrid hasn't tested any other charge. The valence-band top is the perfect cell's highest level, moved by r²SCAN's step from its k-point to the true top, and the gap of 4.4 eV is HSE06's by our DFT code. These values leave out spin–orbit coupling, which narrows the ground state's gap by 0.02 eV.", "The study in r²SCAN has these doubts. At a charge of −1, but for the move of the conduction-band bottom to HSE06's, electrons are bound hardly more deeply than in the perfect crystal, if at all, and may lie on the host. So that charge isn't counted. Whether a charge more negative than +1 is stable isn't known, since that turns on an energy that this method can't give. The hybrid ran only on its structures, so a level beside a charge of −1 isn't settled here either.", "As the Fermi level rises through the gap, the defect's charge seems to go from +1 to −1. (+1/−1) isn't settled, and came out 2.54 eV above the valence-band top and 1.89 eV below the conduction-band bottom. It takes more than one electron at once (negative U), and there the charge 0 lies 0.59 eV higher.", "Counting from the valence-band top, the study from r²SCAN's energies, in the same gap, has (+1/−1) at 2.72 eV. Not all of that study's levels are settled.", "At a charge of +1, it has 6 O at 1.79 to 2.16 Å, where Nb had 6 O at 1.83 to 2.28 Å. At a charge of −1, it has 6 O at 1.79 to 2.18 Å, where Nb had 5 O at 1.83 to 2.28 Å."], "on_the_method": {"known_error": "Twenty donors' levels were 0.13 eV from measured ones on average, but the eight deeper than 0.1 eV were 0.3 off and the worst 1.2."}}, "run_times": {"this_property": ["Our DFT code, r²SCAN single point (19 atoms, 32 k-points): 12 s on 4 vCPUs (AMD EPYC).", "Our DFT code, HSE06 single point with band energies (19 atoms, 25 k-points, bands at 3 k-points): 44 s on 16 vCPUs (AMD EPYC).", "Our DFT code, r²SCAN single point with band energies (19 atoms, 64 k-points, bands at 4 k-points): 14 s on 4 vCPUs (AMD EPYC).", "Our DFT code, r²SCAN DFPT Γ-point phonons, permittivity and Born charges with their ground state (19 atoms, 32 k-points, further k-points of its own for the field's response): 43 s on 16 vCPUs (AMD EPYC).", "pydefect, finite-size charge corrections, 13 runs: 2 to 3 s each on 4 vCPUs, summing to 28 s.", "Its runs, timed or not, include those on the perfect crystal, and the semilocal search for the defect's structures."]}}